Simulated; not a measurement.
{"formula": "SnS2", "space_group": "Fd-3m", "property": "point defect", "of": {"defect": "Ga on Sn's site"}, "method": {"name": "HSE06 supercell at one k-point, with the atoms held where r²SCAN left them after a search in PBEsol, and corrected for its size", "program": "VASP 6.6.1, with our DFT code for the band gap and the permittivities, and pydefect 0.10.1 for the correction", "known_error": "Only two deep acceptors' levels were checked, which were 0.06 and 0.13 eV deeper than measured; it binds localised holes less deeply than our study in r²SCAN, by up to 2 eV in the widest gaps."}, "notes": ["Charges from +1 to −1 were calculated, in a supercell of 48 atoms whose images lie 10.4 Å apart. There, at one mean-value k-point, away from Γ, VASP relaxed eleven defect structures with PBEsol, and then, with r²SCAN, the best at each charge that the defect held. A relaxation stops, often at its first step in the second functional, once it is predicted to gain under 4 meV more in the first or 8 meV in the second, and that gain is counted. One that runs out of steps may have up to 50 meV left. The size correction (after Kumagai and Oba) uses a static permittivity of 12.6.", "VASP then ran HSE06 on four of the defect's structures and on the perfect cell, with the atoms held. Those are the states that were stable in r²SCAN or might become so, and the hybrid hasn't tested any other charge. The valence-band top is the perfect cell's highest level, moved by r²SCAN's step from its k-point to the true top, and the gap of 2.1 eV is HSE06's by our DFT code. These values leave out spin–orbit coupling, which hardly changes the ground state's gap.", "This Ga has no valence electron left to give once the defect's charge is −1, so at +1 the further holes are on the host's atoms. Only the nearest neighbours are listed, so longer bonds may be left out.", "The remaining notes are on the crystal's structure and ground state.", "The gap in r²SCAN is typically 20 to 30% too narrow, by our tests."], "caution": "Some of these results are doubtful; see the notes after them.", "structure": {"origin_choice": 2, "cell": {"a": 10.44}, "sites": [["Sn", "16c", 0, 0, 0], ["S", "32e", 0.2469, 0.2469, 0.2469]], "relaxed_in": "r²SCAN", "starting_structure": "a calculated one from the Materials Project"}, "values": {"host_band_gap_eV": 2.08, "stable_charges": [1, -1], "transition_levels": [{"charges": "+1/-1", "above_valence_band_eV": 0.72, "below_conduction_band_eV": 1.35}]}, "ground_state": {"method": "r²SCAN", "program": "our DFT code", "energy_above_hull_meV_per_atom": 0, "magnetic_order": "none"}, "notes_on_the_results": {"notes": ["As the Fermi level rises through the gap, the defect's charge goes from +1 to −1. (+1/−1) lies 0.72 eV above the valence-band top and 1.35 eV below the conduction-band bottom. It takes more than one electron at once (negative U), and there the charge 0 lies 0.21 eV higher.", "Counting from the valence-band top, the study from r²SCAN's energies, in the same gap, has (+1/0) at 0.57 eV; (0/−1) at 0.67 eV. That study's energy at a charge of 0 isn't plain r²SCAN's, whose self-interaction tends to spread a carrier. The trapped hole's energy is taken from its orbital, as calculated in the same structure without that carrier.", "At a charge of −1, it has 6 S at 2.51 Å, where Sn had 6 S at 2.58 Å. At a charge of +1, it has 6 S at 2.30 to 2.60 Å, where Sn had 6 S at 2.58 Å, and lies 0.6 Å off the site, and 2 S atoms have moved 0.7 Å towards the defect's site, and two S have formed a bond of 2.17 Å.", "With self-interaction taken out, the study in r²SCAN traps a hole 0.67 eV from the valence-band top, at a charge of 0. Methods can differ by half an eV or more on such a carrier, even on one structure.", "Another form of this crystal is 4 meV per atom lower, so this one may be unstable to a distortion that this supercell can't hold."]}, "run_times": {"this_property": ["Our DFT code, HSE06 single point (12 atoms, 3×3×3 k-mesh): 15 s on 16 vCPUs (AMD EPYC).", "Our DFT code, HSE06 single point with band energies (12 atoms, 3×3×3 k-mesh, bands at 1 k-point): 16 s on 16 vCPUs (AMD EPYC).", "Our DFT code, r²SCAN single point with band energies (12 atoms, 4×4×4 k-mesh, bands at 4 k-points): 7 s on 4 vCPUs (Intel Xeon 6975P-C).", "Our DFT code, r²SCAN DFPT Γ-point phonons, permittivity and Born charges with their ground state (12 atoms, 4×4×4 k-mesh, further k-points of its own for the field's response): 62 s on 4 vCPUs (Intel Xeon 6975P-C).", "pydefect, finite-size charge corrections, 16 runs: 2 to 4 s each on 4 vCPUs (Intel Xeon), summing to 36 s.", "Its runs, timed or not, include those on the perfect crystal, and the semilocal search for the defect's structures."]}}